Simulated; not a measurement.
{"formula": "Rb2AgSnBr5", "space_group": "Cmc2_1", "property": "Mössbauer parameters", "of": {"nucleus": "119Sn"}, "method": {"name": "r²SCAN+rVV10", "program": "dft", "known_error": "In our tests its isomer shifts missed 27 measured ones by 0.12 mm/s on average, and its splittings were typically a quarter off, and too large for tin(II)."}, "notes": ["The parameters are for atoms at rest. Velocities are for the γ ray of 23.87 keV. The splitting has the sign of eQVzz, for the excited level's tabulated quadrupole moment Q of −132 mb (Stone, IAEA, INDC(NDS)-0833, 2021).", "The isomer shift is against CaSnO₃ or SnO₂, from the density at the nucleus by a straight line that is fitted to the measured shifts of 27 sites. How well it ranks similar crystals hasn't been tested.", "Spin–orbit coupling is left out, which can move the gradients at and beside Sn. In our tests it moved some heavy elements' by next to nothing, and Bi's in Bi₂Se₃ by over half.", "Where the asymmetry is near 1, the signs and Vzz's axis say little.", "The remaining notes are on the crystal's structure and ground state.", "r²SCAN+rVV10 puts Cu's and Ag's filled d levels too high, so such a compound's gap is typically 1 to 2 eV too narrow, and can close."], "caution": "The crystal's structure or ground state is in some doubt; see the notes after the results.", "structure": {"cell": {"a": 4.485, "b": 19.133, "c": 13.789}, "sites": [["Rb", "4a", 0, 0.1111, 0], ["Rb", "4a", 0, 0.1288, 0.383], ["Ag", "4a", 0, 0.4871, 0.2286], ["Sn", "4a", 0, 0.2053, 0.6833], ["Br", "4a", 0, 0.0516, 0.6391], ["Br", "4a", 0, 0.2882, 0.0391], ["Br", "4a", 0, 0.3059, 0.3294], ["Br", "4a", 0, 0.36, 0.689], ["Br", "4a", 0, 0.4969, 0.9166]], "relaxed_in": "r²SCAN+rVV10", "starting_structure": "a calculated one from the Alexandria database"}, "values": {"sites": {"Sn": {"isomer_shift_mm_per_s": 4.22, "quadrupole_splitting_mm_per_s": -0.23, "Vzz_1e21_V_per_m2": 2.44, "asymmetry": 0.94, "Vzz_axis": "at 85° to its shortest bond (to Br)"}}}, "ground_state": {"method": "r²SCAN+rVV10", "program": "dft", "energy_above_hull_meV_per_atom": 25, "magnetic_order": "none"}, "notes_on_the_results": {"notes": ["By Löwdin's projections, Sn's valence shell holds 1.96 s and 1.43 p electrons, of which the p orbital along the axis of Vzz holds 0.46 electrons, and the two across it 0.49 each on average. These counts move charge from anions to cations, so they compare only between sites with like neighbours, and to about 0.03 electron. In our tests an imbalance of under 0.2 electron followed the gradient poorly. In a few test crystals an s electron was worth about +3.6 mm/s of shift, and a p electron −0.4.", "The remaining notes are on the crystal's structure and ground state.", "The crystal's relaxation moved far from the starting structure."]}, "run_times": {"this_property": ["r²SCAN+rVV10 single point with electric field gradients (18 atoms, 80 k-points): 26 s on 16 vCPUs (Intel Xeon).", "r²SCAN+rVV10 single point (18 atoms, 80 k-points): 42 s on 16 vCPUs (Intel Xeon).", "Together these used 18 vCPU-minutes."]}}